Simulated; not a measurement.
{"formula": "C10H10Cl2CuN2", "space_group": "P2_1/c", "property": "Bader charges", "method": {"name": "r²SCAN+rVV10, with Bader's analysis of the density", "program": "our DFT code", "known_error": "In our tests on over 100 crystals, our DFT code's and VASP's mean charges of an element differed by 0.01 e in the median, and by about 0.3 e at most, in perchlorates, where our DFT code's match a calculation with all the electrons."}, "notes": ["Sites are numbered by element in the order of the structure's list, and are given only where an element's atoms differ by 0.05 e or more.", "A Bader charge is not an oxidation state: in a salt it's usually smaller, and in an alloy it also counts how the atoms share the space.", "Our own script averages the atoms' charges, and gives any maximum of the density on a bond between two like atoms of a non-metal or metalloid to those atoms.", "The remaining notes are on the crystal's structure and ground state.", "r²SCAN binds monovalent Cu in halides too weakly against divalent Cu and the metal, by 0.3 to 0.5 eV for each Cu atom in our tests against measurement. So it makes the real CuCl, CuBr and CuI unstable, and halides with less Cu too stable.", "Without a U, the gap in r²SCAN+rVV10 of a compound with moments on an open d shell can be several times too narrow.", "r²SCAN+rVV10 can choose the wrong magnetic order, or give one to a crystal that really has none."], "structure": {"cell": {"a": 3.738, "b": 8.433, "c": 17.158, "beta": 101.01}, "sites": [["N", "4e", 0.0672, 0.1713, 0.0814], ["H", "4e", 0.1231, 0.0561, 0.3968], ["H", "4e", 0.1615, 0.0082, 0.7439], ["H", "4e", 0.1734, 0.6603, 0.9982], ["H", "4e", 0.3091, 0.0155, 0.1672], ["H", "4e", 0.3921, 0.2183, 0.2766], ["Cu", "2a", 0, 0, 0], ["C", "4e", 0.0206, 0.5618, 0.88], ["C", "4e", 0.0495, 0.6806, 0.9367], ["C", "4e", 0.1391, 0.0975, 0.6979], ["C", "4e", 0.2226, 0.1372, 0.1565], ["C", "4e", 0.2663, 0.2502, 0.7163], ["Cl", "4e", 0.3139, 0.1477, 0.9219]], "relaxed_in": "r²SCAN+rVV10", "starting_structure": "a measured one from the Crystallography Open Database"}, "values": {"mean_charges_e": {"N": -1.31, "H": 0.1, "Cu": 1.06, "C": 0.19, "Cl": -0.66}, "charges_of_unlike_sites_e": {"C1": -0.03, "C2": 0.52, "C3": -0.04, "C4": 0.51, "C5": -0.02}, "mean_basin_volumes_Å3": {"N": 12.1, "H": 6.1, "Cu": 10.7, "C": 11.0, "Cl": 29.6}}, "ground_state": {"method": "r²SCAN+rVV10", "program": "our DFT code", "energy_above_hull_meV_per_atom": 238, "magnetic_order": "antiferromagnetic"}, "run_times": {"this_property": ["Our DFT code, r²SCAN+rVV10 single point with Bader charges (100 atoms, 48 k-points, spin-polarised): 1.9 min on 16 vCPUs (AMD EPYC)."]}}